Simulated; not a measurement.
{"formula": "AgAsF6", "space_group": "P-31c", "property": "dielectric response", "method": {"name": "r²SCAN perturbation theory, at 0 K", "program": "dft", "known_error": "In our tests against measurements, in r²SCAN, electronic permittivities under 5, in transition metals' compounds, were typically 10% off (4 crystals), and static ones under 20 were 4% off (85, mostly measured at room temperature)."}, "notes": ["The indices and the reflectance, at normal incidence, hold well below the gap and above the vibrations, and the polarisability is by Clausius and Mossotti's relation. A single permittivity is a mean over directions, and the single index and the reflectance follow from the mean electronic permittivity. The principal indices are listed lowest first, and the birefringence is their spread.", "Tensors have x along a and y in the plane of a and b, and a Born tensor is that of the atom at its site's listed position, with a row for each direction of the field.", "The listed frequencies are harmonic, at Γ and transverse, with each degenerate set given once. Stability away from Γ wasn't calculated.", "The remaining notes are on the crystal's structure and ground state.", "r²SCAN puts Cu's and Ag's filled d levels too high, so such a compound's gap is typically 1 to 2 eV too narrow, and can close."], "values": {"static_permittivity": 4.82, "electronic_permittivity": 2.22, "ionic_permittivity": 2.6, "refractive_index": 1.49, "principal_refractive_indices": [1.482, 1.482, 1.504], "birefringence": 0.022, "reflectance_below_the_gap": 0.039, "electronic_polarisability_Å3_per_formula_unit": 7.76, "static_permittivity_tensor": [[4.61, 0, 0], [0, 4.61, 0], [0, 0, 5.26]], "electronic_permittivity_tensor": [[2.2, 0, 0], [0, 2.2, 0], [0, 0, 2.26]], "born_charges_e": [{"site": "Ag", "mean": 1.39, "tensor": [[1.36, 0, 0], [0, 1.36, 0], [0, 0, 1.44]]}, {"site": "As", "mean": 4.02, "tensor": [[3.95, 0.33, 0], [-0.33, 3.95, 0], [0, 0, 4.18]]}, {"site": "F", "mean": -0.9, "tensor": [[-0.83, 0.25, 0.24], [0.17, -0.94, -0.31], [0.25, -0.31, -0.94]]}], "infrared_active_frequencies_cm-1": [49, 91, 91, 229, 239, 255, 365, 374, 376, 656, 658, 668], "permittivity_that_each_adds": [0.06, 1.02, 0.7, 0.01, 0.0, 0.03, 0.13, 0.08, 0.19, 0.06, 0.17, 0.13], "other_optical_frequencies_cm-1": [38, 42, 72, 91, 103, 124, 148, 259, 354, 358, 359, 362, 396, 548, 551, 655, 657, 730], "highest_polar_longitudinal_frequency_cm-1": 729}, "structure": {"cell": {"a": 5.153, "c": 9.784}, "sites": [["Ag", "2c", "1/3", "2/3", 0.25], ["As", "2b", 0, 0, 0], ["F", "12i", 0.0349, 0.2918, 0.603]], "relaxed_in": "r²SCAN", "starting_structure": "a calculated one from the Alexandria database"}, "ground_state": {"method": "r²SCAN", "program": "dft", "energy_above_hull_meV_per_atom": 0, "magnetic_order": "none"}, "notes_on_the_results": {"notes": ["Of the 2.60 that the ions add to the mean permittivity, 1.02 comes from the vibration at 91 cm⁻¹ (kinetic energy 63% Ag, 24% F and 14% As) and 0.70 from that at 91 cm⁻¹ (61% Ag, 29% F and 10% As). The polar vibrations' mean frequency, weighted by what each adds and taken over inverse squares, is 109 cm⁻¹. That leaves out those under 91 cm⁻¹, which together add only 0.06.", "The lowest optical vibration's kinetic energy is 56% Ag and 44% F, and the highest one's 66% F and 34% As.", "The structure's symmetry forbids piezoelectricity."]}, "run_times": {"this_property": ["r²SCAN DFPT Γ-point phonons, permittivity and Born charges with their ground state (16 atoms, 75 k-points, further k-points of its own for the field's response): 41 s on 16 vCPUs (Intel Xeon)."]}}